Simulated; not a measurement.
{"formula": "Mg0.492Ca0.508S", "space_group": "Fm-3m", "property": "random alloy", "of": {"alloy": "Mg1-xCaxS", "x": 0.508}, "method": {"name": "r²SCAN on a special quasirandom cell of 130 atoms, at 0 K and without the entropy of mixing; the gap is HSE06's without spin–orbit coupling, self-consistent on one k-point, plus what a dense mesh adds in the end members, and with degenerate band edges averaged", "program": "The DFT code, and icet 4.0 for the arrangement", "known_error": "In our tests on 150 semiconductors to which it gave 1 to 4 eV, HSE06 missed the measured gap by 0.3 eV on average, and was up to about 1 eV too narrow in ionic ones; in 15 alloys, mostly of tetrahedral semiconductors, its bowing was 0.2 eV off on average."}, "notes": ["The gap with spin–orbit coupling is HSE06's, less the 0.03 eV that the coupling takes from the end members' gaps in r²SCAN, in proportion.", "The distances are means over each shared site's 6 nearest atoms.", "The formation energy is relative to hcp Mg, fcc Ca and orthorhombic S₈."], "caution": "Some of these results are doubtful; see the notes after them.", "structure": {"cell": {"a": 5.467}, "sites": [[{"Mg": 0.492, "Ca": 0.508}, "4a", 0, 0, 0], ["S", "4b", 0.5, 0.5, 0.5]], "relaxed_in": "r²SCAN", "starting_structure": "one between the relaxed MgS and CaS, both begun in the structure of MgS, which is a measured one from the Crystallography Open Database"}, "values": {"band_gap_eV": 3.83, "band_gap_with_spin_orbit_eV": 3.8, "gap_type": "indirect", "valence_top_at": "Γ", "conduction_bottom_at": "X", "bowing_at_this_x_eV": -0.91, "end_members_gaps_in_this_structure_eV": {"MgS": 3.8, "CaS": 3.41}, "mixing_energy_meV_per_atom": 42.8, "interaction_parameter_eV_per_shared_site": 0.343, "formation_energy_eV_per_atom": -2.032, "density_g_per_cm3": 2.62, "volume_Å3_per_atom": 20.42, "volume_above_vegards_law_percent": 0.7, "mean_nearest_neighbour_distances_Å": {"Mg–S": 2.68, "Ca–S": 2.79}}, "ground_state": {"method": "r²SCAN", "program": "dft", "energy_above_hull_meV_per_atom": 43}, "notes_on_the_results": {"notes": ["The gap lies 0.2 eV above the line between the end members', and may be too wide by about as much, since so small a cell lacks the larger clusters that would narrow it. The bowing is in the same doubt.", "The structure is the supercell's average, in MgS's symmetry, and the atoms lie up to 0.21 Å from its sites. A learned potential took the relaxation's first steps, and DFT finished it."]}, "run_times": {"this_property": ["r²SCAN single point, 2 runs (2 atoms): 4 s (6×6×6 k-mesh, spin-polarised) and 5 s (1,024 k-points) on 4 vCPUs (Intel Xeon).", "r²SCAN relaxation (2 atoms, 6×6×6 k-mesh, 4 steps): 3 s on 4 vCPUs (Intel Xeon).", "r²SCAN single point with band energies, 3 runs (2 atoms, 6×6×6 k-mesh): from 3 s (bands at 18 k-points) to 4 s (bands at 68 k-points) on 4 vCPUs (Intel Xeon), summing to 10 s.", "The learned potential PET-MAD, first guess at the structure, which DFT may not use (2 atoms): 12 s on 4 vCPUs (Intel Xeon).", "r²SCAN single point, 4 runs (2 atoms): from 4 s (9×9×9 k-mesh) to 7 s (520 k-points) on 4 vCPUs (AMD EPYC), summing to 22 s.", "r²SCAN relaxation (2 atoms, 6×6×6 k-mesh, 4 steps): 6 s on 4 vCPUs (AMD EPYC).", "r²SCAN relaxation (130 atoms, 2×2×2 k-mesh, 4 steps): 2.1 min on 16 vCPUs (AMD EPYC).", "r²SCAN single point with band energies, 4 runs (2 atoms): from 4 s (6×6×6 k-mesh, bands at 5 k-points) to 6 s (6×6×6 k-mesh, bands at 52 k-points) on 4 vCPUs (AMD EPYC), summing to 18 s.", "r²SCAN single point with band energies (130 atoms, 1 k-point, bands at 4 k-points): 39 s on 16 vCPUs (AMD EPYC).", "The learned potential PET-MAD, relaxations of the shaken end members, with the choice of their supercell (130 atoms): 50 s on 4 vCPUs (AMD EPYC).", "HSE06 single point with band energies, 4 runs (2 atoms, bands at 2 k-points): from 5 s (5×5×5 k-mesh) to 8 s (65 k-points) on 16 vCPUs (AMD EPYC), summing to 24 s.", "icet and the learned potential PET-MAD, search for a special quasirandom structure, and its relaxation to start DFT from (130 atoms): 72 s on 4 vCPUs (AMD EPYC).", "r²SCAN+SOC single point with band energies, 2 runs (2 atoms, 65 k-points, bands at 2 k-points): 5 to 8 s each on 4 vCPUs (AMD EPYC).", "HSE06 single point with unfolded bands (130 atoms, 1 k-point, bands at 2 k-points): 18 min on 32 vCPUs (AMD EPYC).", "Together these used 11 vCPU-hours.", "Its runs, timed or not, include those on its pure end members."]}}